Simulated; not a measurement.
{"formula": "NbRu", "space_group": "Pmma", "property": "Mössbauer parameters", "of": {"nucleus": "99Ru"}, "method": {"name": "r²SCAN", "program": "dft", "known_error": "In our tests its isomer shifts missed 11 measured ones by 0.06 mm/s on average, of a range of 1.9."}, "notes": ["The parameters are for atoms at rest. Velocities are for the γ ray of 89.4 keV. The coupling is eQVzz, for the excited level's tabulated quadrupole moment Q of +231 mb (Stone, IAEA, INDC(NDS)-0833, 2021). A site's number counts its element's sites in the structure's order.", "The hyperfine field rests on the calculated magnetic order, leaves out its orbital and dipolar parts, which can be as large, and isn't given as a value. In our tests on two oxides, with parallel spins, it was 0.9 and 2.9 times the measured one.", "The isomer shift is against Ru metal, from the density at the nucleus by a straight line that is fitted to the measured shifts of 11 sites. Four of those are complex ions, which we calculated in salts of our own choice. We haven't compared this nucleus's calculated couplings with measured ones.", "The gradients are those of the magnetic state, whose order, uneven filling of the orbitals or slight distortion can give a site a gradient or an asymmetry that the structure's symmetry forbids."], "caution": "The crystal's structure or ground state is in some doubt; see the notes after the results.", "values": {"sites": {"Ru1": {"isomer_shift_mm_per_s": -0.02, "quadrupole_coupling_mm_per_s": 0.27, "Vzz_1e21_V_per_m2": 3.49, "asymmetry": 0.2, "Vzz_axis": "along c", "contact_hyperfine_field_T": null}, "Ru2": {"isomer_shift_mm_per_s": 0.05, "quadrupole_coupling_mm_per_s": -0.36, "Vzz_1e21_V_per_m2": -4.58, "asymmetry": 0.39, "Vzz_axis": "at 69° to its shortest bond (to Nb)", "contact_hyperfine_field_T": null}}, "mean_isomer_shift_mm_per_s": 0.03}, "structure": {"cell": {"a": 13.636, "b": 3.066, "c": 4.535}, "sites": [["Nb", "2e", 0.25, 0, 0.182], ["Nb", "4i", 0.0752, 0, 0.692], ["Ru", "2f", 0.25, 0.5, 0.6769], ["Ru", "4j", 0.0943, 0.5, 0.1824]], "relaxed_in": "r²SCAN", "starting_structure": "a calculated one from the Open Quantum Materials Database"}, "ground_state": {"method": "r²SCAN", "program": "dft", "energy_above_hull_meV_per_atom": 18, "magnetic_order": "antiferromagnetic"}, "notes_on_the_results": {"notes": ["At Ru1 the calculation gives a contact hyperfine field of size 0.7 T.", "At Ru2 the calculation gives a contact hyperfine field of size 1.3 T.", "By Löwdin's projections, Ru1's d orbitals hold 7.30 electrons, and dxy + dx²−y² − (dxz + dyz)/2 − dz² is +0.05, with z along the axis of Vzz; Ru2's d orbitals hold 7.31 electrons, and dxy + dx²−y² − (dxz + dyz)/2 − dz² is −0.06, with z along the axis of Vzz. These counts move charge from anions to cations, so they compare only between sites with like neighbours, and to about 0.03 electron. A positive imbalance makes Vzz more positive, but uneven p orbitals, which aren't counted, often outweigh it.", "The remaining notes are on the crystal's structure and ground state.", "The crystal lies 18 meV per atom above another structure of this formula, one built by analogy with a form of Nb₅VRu₆, in space group Immm.", "DFT often gives a metal weak moments that the real one lacks, so this one's may not be real."]}, "run_times": {"this_property": ["r²SCAN single point with electric field gradients, 2 runs (24 atoms, spin-polarised): 99 s (234 k-points) and 3.9 min (528 k-points) on 16 vCPUs (Intel Xeon).", "r²SCAN single point (24 atoms, 234 k-points, spin-polarised): 2.5 min on 16 vCPUs (Intel Xeon).", "Together these used 2.2 vCPU-hours."]}}